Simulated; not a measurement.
{"formula": "LiCa2PuO6", "space_group": "P2_1/c", "property": "magnetic ground state among collinear orders", "method": {"name": "r²SCAN", "program": "dft", "known_error": "On compounds of Ce, Yb and the actinides in our tests, it told rightly whether a magnet has a net moment or is an antiferromagnet in 29 of 41, and gave moments to 30 of 43 that have no magnetic order."}, "notes": ["The moments are spins alone, and a site's is that within a sphere whose radius is about 0.4 of its atom's shortest bond.", "A label such as O1 counts that element's sites, in the structure's order.", "The values with spin–orbit coupling rest on a further run, with no atom moved and the spins started along c. All the others leave it out. A small change in an actinide's spin doesn't show that the coupling matters little.", "A partly filled 5f shell has several states in r²SCAN, and a calculation can end in one that is up to 0.1 eV per atom above the lowest, with another gap and another ranking of the magnetic orders.", "The moments on plutonium are the spins alone, without the orbital moment, which opposes the spin and is usually as large or larger. The real moments on plutonium, and their order, may be quite different, or they may vanish.", "r²SCAN puts the filled 5f levels of plutonium too high and the empty ones too low, so the real gap may be much wider than r²SCAN's, as it was by 1.5 to 2 eV in our tests of three dioxides.", "With spin–orbit coupling a gap in r²SCAN is usually too narrow, so it needn't be nearer the real one than the gap without."], "caution": "Some of these results are doubtful; see the notes after them.", "values": {"magnetic_order": "ferromagnetic", "kind_of_order_is_decided_in_this_method": false, "net_moment_μB_per_formula_unit": 1.0, "magnetisation_T": 0.093, "site_moments_μB": {"Pu": 1.14, "O1": -0.06, "O2": -0.06, "O3": -0.06}, "with_spin_orbit": {"sizes_of_spin_moments_μB": {"Pu": 1.06}, "net_spin_moment_μB_per_formula_unit": 0.97}, "without_it_on_the_same_k_points": {"sizes_of_spin_moments_μB": {"Pu": 1.14}, "net_spin_moment_μB_per_formula_unit": 1.0}, "list_of_orders": [{"order": "parallel spins", "energy_meV_per_magnetic_atom": 0}, {"order": "spins opposed in none of the Pu–Pu pairs at 5.53 Å, half at 5.56 Å and all at 5.73 Å", "energy_meV_per_magnetic_atom": 0.1}, {"order": "spins opposed in all of the Pu–Pu pairs at 5.53 Å, none at 5.56 Å and none at 5.73 Å", "energy_meV_per_magnetic_atom": 0.2}, {"order": "spins opposed in none of the Pu–Pu pairs at 5.53 Å, half at 5.56 Å and none at 5.73 Å", "energy_meV_per_magnetic_atom": 0.2}]}, "structure": {"cell": {"a": 5.534, "b": 5.73, "c": 9.533, "beta": 123.83}, "sites": [["Li", "2a", 0, 0, 0], ["Ca", "4e", 0.2219, 0.0599, 0.743], ["Pu", "2d", 0.5, 0, 0.5], ["O", "4e", 0.1594, 0.1912, 0.4502], ["O", "4e", 0.2474, 0.7163, 0.4339], ["O", "4e", 0.3765, 0.046, 0.2626]], "relaxed_in": "r²SCAN", "starting_structure": "a calculated one from the Alexandria database"}, "ground_state": {"method": "r²SCAN", "program": "dft", "energy_above_hull_meV_per_atom": 0}, "notes_on_the_results": {"notes": ["By their coarse meshes of k-points, the list's energies can be several meV off.", "The lowest orders that were compared lie within 1 meV per magnetic atom of each other, so in this method the crystal would order only below about 10 K, if at all, unless other pairs of spins couple more strongly.", "The magnetic order is undecided, since the lowest states are too close to rank with confidence. One of them has opposed spins and no net moment, and the values are for another.", "This is the lowest state found from nine collinear starts. The list's distances and energies, per Pu, are from rougher runs with fewer k-points, on the structure relaxed from parallel spins. With the full k-points, and relaxed only where that promised a gain, the best other state of short period (spins opposed in all of the pairs at 5.53 Å, none at 5.56 Å and none at 5.73 Å) lies 0.2 meV per Pu higher. An order that turns over less often, as with two layers up and two down, or unevenly, as with one spin in four, lies closer to parallel spins, at +0.1 meV per Pu with the full k-points, but isn't counted as the best other state. The gap depends on the order: in r²SCAN and on the same k-points, another state, with opposed spins and no net moment, has a gap that is 0.10 eV wider. The list leaves out further states, from +0.3 up."]}}